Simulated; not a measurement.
{"formula": "Bi2MgSe4", "space_group": "R-3m", "property": "one free layer's structure and bands, and the energy to peel it off the crystal", "method": {"name": "r²SCAN+rVV10, with HSE06 for the gap that is marked so", "program": "dft", "known_error": "In our tests its exfoliation energies lay within the wide scatter of measurements for three crystals and 35% under the one measurement for a fourth, the gaps of 11 monolayers were on average a fifth narrower than tunnelling spectra give on a substrate (which itself narrows them), and the ionisation energies of three dichalcogenides were within 0.15 eV of the usual values on a substrate, so that with the narrow gaps their affinities came out 0.4 to 0.6 eV too large, while wide-gap BN's ionisation energy was 1.5 eV too small. Those tests were all without HSE06."}, "notes": ["Here k is in the reciprocal vectors of the layer's cell.", "The layer's other figures leave out spin–orbit coupling.", "The shortest contact between the crystal's layers is Se–Se.", "The layer was relaxed with about 14 Å of vacuum between its images, keeping its symmetry, and wasn't tested for distortions or unstable vibrations. Its cell is converged to about 0.3% by its stress, with any steps made between relaxations in fixed cells.", "The space group and the ground state are the bulk crystal's, as are the sizes of the errors in the later notes, though their warnings about the method hold for the layer too.", "The remaining notes are on the crystal's structure and ground state.", "The ground state's two gaps alone don't show whether spin–orbit coupling has inverted the bands.", "Without spin–orbit coupling, the gap in r²SCAN+rVV10 of a compound of Pb, Bi or Po can be far wider than the real one, as it is in PbTe and Bi₂Te₃.", "With spin–orbit coupling a gap in r²SCAN+rVV10 is usually too narrow, unless the bands are inverted, so it needn't be nearer the real one than the gap without."], "caution": "Some of these results are doubtful; see the notes after them.", "structure": {"free_layer": {"layer_group_in_its_standard_setting": "p-3m1", "cell": {"a": 4.064, "b": 4.064, "gamma": 120.0}, "columns": ["element", "x", "y", "height_Å"], "atoms": [["Mg", 0.0, 0.0, 0.0], ["Bi", 0.6667, 0.3333, -3.489], ["Bi", 0.3333, 0.6667, 3.489], ["Se", 0.0, 0.0, -5.064], ["Se", 0.3333, 0.6667, -1.465], ["Se", 0.6667, 0.3333, 1.465], ["Se", 0.0, 0.0, 5.064]], "relaxed_in": "r²SCAN+rVV10"}, "bulk_crystal": {"cell": {"a": 4.072, "c": 39.001}, "sites": [["Mg", "3a", 0, 0, 0], ["Bi", "6c", 0, 0, 0.4226], ["Se", "6c", 0, 0, 0.1296], ["Se", "6c", 0, 0, 0.2958]], "relaxed_in": "r²SCAN+rVV10", "starting_structure": "a guess, made by putting other elements into a known structure and scaling its cell"}}, "values": {"exfoliation_energy_meV_per_Å2": 18.2, "exfoliation_energy_meV_per_atom": 37, "layer_band_gap_eV": 1.48, "layer_gap_is_direct": false, "layer_least_direct_gap_eV": 1.76, "layer_valence_top_at": "a point near k = (0.08, 0.05)", "layer_conduction_bottom_at": "Γ", "layer_band_gap_hse06_eV": 1.67, "layer_band_gap_with_spin_orbit_eV": 0.86, "layer_ionisation_energy_eV": 5.96, "layer_electron_affinity_eV": 4.48, "layer_magnetic_order": "none", "layer_thickness_between_outermost_nuclei_Å": 10.13, "layer_strain_when_freed_percent": -0.2, "layer_spacing_in_the_crystal_Å": 13.0, "shortest_contact_between_layers_Å": 3.72}, "ground_state": {"method": "r²SCAN+rVV10", "program": "dft", "energy_above_hull_meV_per_atom": 12, "magnetic_order": "none"}, "notes_on_the_results": {"notes": ["Where the edges lie is less sure than the gap, since other valleys may come close.", "In HSE06, by the DFT code, at the same positions and without spin–orbit coupling, the layer's gap is 1.67 eV, indirect by 0.28 eV. The crystal's gap in HSE06 is 1.20 eV.", "In the DFT code's r²SCAN+rVV10, the layer's gap is 0.86 eV with spin–orbit coupling and 1.48 eV without."]}, "run_times": {"this_property": ["r²SCAN+rVV10 single point, 8 runs (7 atoms): from 7 s (25 k-points, cell with vacuum) to 20 s (108 k-points) on 4 vCPUs (AMD EPYC), summing to 91 s.", "r²SCAN+rVV10 relaxation in a fixed cell, 3 runs (7 atoms, 36 k-points, cell with vacuum): from 11 s (4 steps) to 11 s (6 steps) on 4 vCPUs (AMD EPYC), summing to 33 s.", "r²SCAN+rVV10 single point with band energies, 6 runs (7 atoms, 36 k-points, cell with vacuum): from 11 s (bands at 21 k-points) to 18 s (bands at 33 k-points) on 4 vCPUs (AMD EPYC), summing to 86 s.", "HSE06 single point with band energies, 2 runs (7 atoms, bands at 3 k-points): 30 s (100 k-points) and 41 s (98 k-points, cell with vacuum) on 16 vCPUs (AMD EPYC).", "r²SCAN+rVV10+SOC single point with band energies, 2 runs (7 atoms, 25 k-points, cell with vacuum): 8 s (bands at 9 k-points) and 16 s (with a search for the band edges over many further k-points) on 16 vCPUs (AMD EPYC).", "Together these used 39 vCPU-minutes."]}}